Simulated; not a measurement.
{"formula": "TaNiRuPd", "space_group": "Pmmm", "property": "relaxed structure and formation energy", "method": {"name": "r²SCAN", "program": "dft", "known_error": "On magnetic metals in our tests, it missed measured formation enthalpies by 0.08 eV per atom and volumes by 2% on average. Its competing phases and elements may have used any of our builds. Put on one zero, their energies agreed within 0.13 meV per atom in nine of ten, but about one magnetic run in fifty ended in another state."}, "notes": ["A learned potential took the relaxation's first steps, and DFT finished it. No distortion of lower symmetry was looked for, except any that an order of spins or orbitals brings, so the crystal may be unstable against one.", "The values with spin–orbit coupling rest on a further run, with no atom moved and the spins started along c. All the others leave it out.", "The hull is built from a list of measured and predicted phases of these elements, in the same method. Most of those were relaxed by a learned potential and then loosely by DFT, which in a few left the potential's cell as it was.", "In our tests the cohesive energies of 22 transition metals missed by 0.4 eV per atom on average, and a compound carries its elements' errors in proportion.", "The states at the Fermi level are averaged over about 0.1 eV.", "Our list of phases has no other structure of this formula, so none was compared."], "caution": "Some of these results are doubtful; see the notes after them.", "values": {"formation_energy_eV_per_atom": -0.321, "energy_above_hull_meV_per_atom": 47, "cohesive_energy_eV_per_atom": 6.07, "band_gap_eV": 0.0, "states_at_fermi_level_per_eV_per_atom": 0.54, "unenhanced_sommerfeld_coefficient_mJ_per_K2_per_mol_of_atoms": 1.27, "density_g_per_cm3": 13.32, "volume_Å3_per_atom": 13.94, "magnetic_order": "ferromagnetic", "kind_of_order_is_decided_in_this_method": true, "net_moment_μB_per_formula_unit": 0.59, "formation_energy_with_spin_orbit_eV_per_atom": -0.323, "band_gap_with_spin_orbit_eV": 0.0, "states_at_fermi_level_with_spin_orbit_per_eV_per_atom": 0.53, "dimensions_of_bonding": 3, "is_polar": false, "nearest_neighbours_Å": {"Ni–Pd": 2.63, "Ta–Ru": 2.63}, "neighbours": {"Ta": "4 Ru at 2.63 Å, 4 Pd at 2.74 Å and 4 Ni at 2.74 Å [cuboctahedron]", "Ni": "4 Pd at 2.63 Å, 4 Ru at 2.74 Å and 4 Ta at 2.74 Å [cuboctahedron]", "Ru": "4 Ta at 2.63 Å, 4 Ni at 2.74 Å and 4 Pd at 2.74 Å [cuboctahedron]", "Pd": "4 Ni at 2.63 Å, 4 Ta at 2.74 Å and 4 Ru at 2.74 Å [cuboctahedron]"}, "shortest_distances_of_other_pairs_Å": {"Ta–Ta": 3.72, "Ni–Ni": 3.72, "Ru–Ru": 3.72, "Pd–Pd": 3.72}, "lowest_mixture_of_other_formulas": [{"formula": "TaNi4Pd", "space_group": "F-43m", "share_of_atoms": 0.375, "formation_energy_eV_per_atom": -0.306, "structure_is_from": "Alexandria"}, {"formula": "Ta3Ru5", "space_group": "Pbam", "share_of_atoms": 0.333, "formation_energy_eV_per_atom": -0.401, "structure_is_by_analogy": true}, {"formula": "TaPd3", "space_group": "I4/mmm", "share_of_atoms": 0.25, "formation_energy_eV_per_atom": -0.481, "structure_is_from": "the Materials Project"}, {"formula": "Ru", "share_of_atoms": 0.042}], "energy_above_that_mixture_meV_per_atom": 47}, "structure": {"cell": {"a": 3.718, "b": 3.735, "c": 4.015}, "sites": [["Ta", "1a", 0, 0, 0], ["Ni", "1g", 0, 0.5, 0.5], ["Ru", "1f", 0.5, 0.5, 0], ["Pd", "1d", 0.5, 0, 0.5]], "relaxed_in": "r²SCAN", "before_relaxation": {"source": "a calculated one from the Alexandria database", "space_group": "Pmmm", "cell": {"a": 3.77, "b": 3.783, "c": 4.019}, "sites": [["Ta", "1a", 0, 0, 0], ["Ni", "1g", 0, 0.5, 0.5], ["Ru", "1f", 0.5, 0.5, 0], ["Pd", "1d", 0.5, 0, 0.5]]}}, "notes_on_the_results": {"notes": ["The formation energy is relative to bcc Ta, ferromagnetic fcc Ni, hcp Ru and fcc Pd (ferromagnetic in r²SCAN, unlike the real metal; the moments lower that metal by about 10 meV per Pd atom).", "DFT often gives a metal weak moments that the real one lacks, so this one's may not be real."]}, "run_times": {"relaxation_and_ground_state": ["The learned potential PET-OMat, first guess at the structure, which DFT may not use (4 atoms): 9 s on 4 vCPUs (Intel Xeon).", "r²SCAN single point, 11 runs: from 8 s (4 atoms, 150 k-points, spin-polarised) to 19 s (8 atoms, 294 k-points, spin-polarised, light settings) on 4 vCPUs (AMD EPYC), summing to 2.1 min.", "r²SCAN single point, 2 runs (8 atoms, spin-polarised): 10 s (7×7×7 k-mesh, light settings) and 30 s (2,025 k-points) on 16 vCPUs (AMD EPYC).", "r²SCAN relaxation, 5 runs (spin-polarised): from 12 s (4 atoms, 686 k-points, 5 steps) to 44 s (8 atoms, 2,025 k-points, 4 steps) on 16 vCPUs (AMD EPYC), summing to 2.2 min.", "r²SCAN single point, 6 runs (8 atoms, spin-polarised, light settings): from 43 s to 84 s (both of those: 294 k-points) on 4 vCPUs (AMD EPYC), summing to 7.2 min.", "r²SCAN single point with band energies (4 atoms, 4,050 k-points, bands at 606 k-points, spin-polarised): 19 s on 16 vCPUs (AMD EPYC).", "r²SCAN single point with density of states (4 atoms, 2,662 k-points, spin-polarised): 17 s on 16 vCPUs (AMD EPYC).", "r²SCAN+SOC single point with density of states (4 atoms, 2,662 k-points): 36 s on 16 vCPUs (AMD EPYC).", "Together these used 1.7 vCPU-hours."]}}